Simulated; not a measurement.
{"formula": "ZnInAlTe4", "space_group": "I-4", "property": "large polarons", "method": {"name": "r²SCAN+rVV10, by Fröhlich's model and Feynman's solution of it, from the band masses, the Born charges and the vibrations at Γ, with the response to a field in r²SCAN", "program": "dft", "known_error": "In our tests on six simple semiconductors and halides, the electrons' coupling lay within 20% of the value that follows from measurements in five (listed by Devreese, arXiv:cond-mat/0004497) and was half of it in CuCl (whose measured phonon we took from memory), and holes, edges of d or f bands and compounds of Pb, Bi or Po weren't tested."}, "notes": ["Spin–orbit coupling is left out. Where an edge is made of the levels of In or Te, other than s levels, it can change that carrier's mass severalfold, and the other values change with the mass.", "Masses are in electron masses, at the polar phonons' energy from each band edge, and α is the Fröhlich coupling. The model leaves out short-range forces, which can trap a carrier whatever its α.", "Here k is in the reciprocal vectors of the cell that is given.", "The remaining notes are on the crystal's structure and ground state.", "The gap in r²SCAN+rVV10 is typically 20 to 30% too narrow, by our tests.", "With spin–orbit coupling a gap in r²SCAN+rVV10 is usually too narrow, so it needn't be nearer the real one than the gap without."], "caution": "Some of these results are doubtful; see the notes after them.", "structure": {"cell": {"a": 6.145, "c": 11.891}, "sites": [["Zn", "2a", 0, 0, 0], ["In", "2b", 0, 0, 0.5], ["Al", "2c", 0, 0.5, 0.25], ["Te", "8g", 0.2279, 0.2502, 0.8618]], "relaxed_in": "r²SCAN+rVV10", "starting_structure": "a calculated one, made by putting other elements into a structure from the Materials Project or the Crystallography Open Database and relaxing it with the learned potential PET-OMat"}, "values": {"electron_frohlich_coupling": 0.431, "electron_polaron_binding_meV": 10, "electron_polaron_mass_m_e": 0.33, "hole_frohlich_coupling": 0.529, "hole_polaron_binding_meV": 13, "hole_polaron_mass_m_e": 0.51, "mean_longitudinal_polar_phonon_meV": 24}, "ground_state": {"method": "r²SCAN+rVV10", "program": "dft", "energy_above_hull_meV_per_atom": 0, "magnetic_order": "none"}, "notes_on_the_results": {"notes": ["ε∞ is 8.03 and ε₀ is 10.7, and 1/ε∞ − 1/ε₀, as a mean over directions, is 0.0310. The longitudinal polar modes that screen most lie between 8 and 40 meV. One mean stands for them only roughly.", "Electrons, at the zone-boundary point k = (0, 0, 1): the conductivity mass is 0.31, and α uses ⟨√m⟩² = 0.31. Summed over the polar modes, α is 0.43, and with a mean phonon of 23 meV the length √(ħ/2mω) is 22.8 Å. The polaron is bound by 10.2 meV, and its mass is 0.33. Another valley at the zone-boundary point k = (0.5, 0.5, 0), 0.10 eV further from the gap, is left out.", "Holes, at Γ: the conductivity mass is 0.46, and α uses ⟨√m⟩² = 0.47, over 2 bands. Summed over the polar modes, α is 0.53, and with a mean phonon of 24 meV the length √(ħ/2mω) is 18.5 Å. The polaron is bound by 12.5 meV, and its mass is 0.51. By direction and band, the masses run from about 0.12 to 2.3 or more, so one mass stands for them only roughly.", "With so narrow a calculated gap, ε∞ and a light band's mass can be far off, and the polarons' values with them."]}, "run_times": {"this_property": ["r²SCAN+rVV10 finite-difference Γ-point phonons with their ground state (7 atoms, 75 k-points): 45 s on 16 vCPUs (AMD EPYC).", "r²SCAN DFPT permittivity and Born charges with their ground state (7 atoms, 75 k-points, 7×7×7 k-mesh for the density and further k-points of its own for the field's response): 45 s on 16 vCPUs (AMD EPYC).", "r²SCAN+rVV10 single point with band energies, 5 runs (7 atoms, 4×4×4 k-mesh): from 9 s (bands at 5 k-points) to 20 s (bands at 49 k-points) on 4 vCPUs, summing to 71 s.", "Together these used 29 vCPU-minutes."]}}